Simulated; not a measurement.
{"formula": "YScNiZn", "space_group": "F-43m", "property": "orbital make-up of the electronic states", "method": {"name": "r²SCAN, with Löwdin's projections of the states", "program": "our DFT code", "known_error": "In our tests on 61 crystals, our DFT code and VASP agreed within 0.05 eV on a centre and 1 point on a share nine times in ten, but another choice of orbitals often changes a share by 10 to 60% of itself, and typically moves a centre by 0.1 eV, or by 0.3 for an early metal's d and 0.7 for a metal's p."}, "notes": ["Our DFT code projects the states on free atoms' orbitals, made orthogonal by Löwdin's method, and our own script averages over energy, so counts and shares are approximate.", "A shell's centre is the mean energy of the middle 80% of its filled states, over all its element's atoms, and its marks are the means around their 10% and 90% points. Its count includes its share of the bonds, so a formally empty shell has one too.", "In our tests against measurement (in arXiv:1505.05245 and arXiv:2007.11150), r²SCAN put the d states of Zn and Cd 1.6 to 3.2 eV too high.", "Energies are from the Fermi level, and states are counted down to −12 eV, or −17 for Y 4d, Sc 3d and Zn 3d. A shell may have gaps between its marks, so its centre is a mean and needn't be a level. Weight in a distant band can pull a mark far out, and the centre too.", "Densities of states are of both spins, and are converged to about 5%, except beside narrow peaks and in dips. Those at the Fermi level are averaged over about 0.1 eV, so beside a steep edge they take in its tail.", "The rest of the states lies in shells that aren't named, such as most elements' outer s, or in no orbital, as between the atoms. Most metals' empty p shells aren't projected on, so their neighbours' counts and shares take in part of that weight.", "The d shells of Y and Sc are wide enough to take in part of the neighbours' states, so their weight in the filled states and at the Fermi level can be too high."], "structure": {"cell": {"a": 6.714}, "sites": [["Y", "4a", 0, 0, 0], ["Sc", "4b", 0.5, 0.5, 0.5], ["Ni", "4c", 0.25, 0.25, 0.25], ["Zn", "4d", 0.75, 0.75, 0.75]], "relaxed_in": "r²SCAN", "starting_structure": "a calculated one from the Alexandria database"}, "values": {"filled_shells": {"Y 4d": {"electrons_per_atom": 2.6, "centre_eV": -2.01, "lower_mark_eV": -4.4, "upper_mark_eV": -0.4}, "Sc 3d": {"electrons_per_atom": 1.9, "centre_eV": -1.69, "lower_mark_eV": -4.0, "upper_mark_eV": -0.3}, "Ni 3d": {"electrons_per_atom": 8.9, "centre_eV": -1.82, "lower_mark_eV": -2.2, "upper_mark_eV": -1.1}, "Zn 3d": {"electrons_per_atom": 9.9, "centre_eV": -7.42, "lower_mark_eV": -7.5, "upper_mark_eV": -7.4}}, "states_at_the_fermi_level_per_eV_per_atom": 0.59, "mean_states_per_eV_per_atom_in_ranges_from_the_fermi_level": {"−1.5 to 0 eV": 0.66, "−0.3 to 0 eV": 0.63, "0 to 0.3 eV": 0.61, "0 to 1.5 eV": 0.85}, "shares_at_the_fermi_level_percent": {"Sc 3d": 26, "Y 4d": 25, "Ni 3d": 19, "the rest": 29}, "states_at_the_fermi_level_per_eV_per_atom_of_its_element": {"Y 4d": 0.6, "Sc 3d": 0.6, "Ni 3d": 0.45, "Zn 3d": 0.01}}, "ground_state": {"method": "r²SCAN", "program": "our DFT code", "energy_above_hull_meV_per_atom": 84, "magnetic_order": "none"}, "notes_on_the_results": {"notes": ["Within 1.5 eV of the Fermi level the density of states, per eV and atom and averaged over about 0.1 eV, is highest (2.14) at +0.80 eV. It stays above half of that from +0.63 to +0.93 eV. Within 1.5 eV of the Fermi level it is lowest (0.13) at +1.10 eV."]}, "run_times": {"this_property": ["Our DFT code, r²SCAN single point with density of states (4 atoms, 9×9×9 k-mesh, 17×17×17 k-mesh for the density of states): 20 s on 4 vCPUs (AMD EPYC)."]}}